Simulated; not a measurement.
{"formula": "Ca2MnO4", "space_group": "I4/mmm", "property": "band gap", "method": {"name": "HSE06, without phonons or spin–orbit coupling", "program": "dft", "known_error": "In our tests on 44 magnetic insulators of 3d metals, HSE06 missed the measured gap, mostly an edge of absorption, by 0.7 eV on average, and was usually too wide."}, "notes": ["Whether the gap is direct is judged in the zone of the magnetic cell, which is twice as large as the crystal's primitive cell and folds its bands.", "Excitations within a partly filled d shell can absorb light far below this gap.", "The remaining notes are on the crystal's structure and ground state.", "A real form can lie above another if it is made at high pressure or temperature. DFT can also misrank two forms, as r²SCAN puts rutile above anatase, and hcp Co above bcc.", "r²SCAN+U can choose the wrong magnetic order, or give one to a crystal that really has none."], "caution": "The crystal's structure or ground state is in some doubt; see the notes after the results.", "values": {"band_gap_eV": 2.56, "gap_type": "direct", "least_direct_gap_eV": 2.56, "sizes_of_the_largest_moments_within_atomic_spheres_μB": {"Mn": 2.5}}, "measured": ["Measured: ordered moment 2 μB (tetragonal, for Mn, 4.2 K)."], "structure": {"cell": {"a": 3.692, "c": 11.815}, "sites": [["Ca", "4e", 0, 0, 0.3547], ["Mn", "2a", 0, 0, 0], ["O", "4c", 0, 0.5, 0], ["O", "4e", 0, 0, 0.1628]], "relaxed_in": "r²SCAN+U (U = 1.7 eV on Mn)", "starting_structure": "a calculated one from the Materials Project"}, "ground_state": {"method": "r²SCAN+U", "program": "dft", "energy_above_hull_meV_per_atom": 7, "band_gap_eV": 1.4, "magnetic_order": "antiferromagnetic"}, "notes_on_the_results": {"notes": ["The remaining notes are on the crystal's structure and ground state.", "The crystal lies 7 meV per atom above another structure of this formula, one from the Materials Project in space group I4_1/acd."]}, "run_times": {"this_property": ["HSE06 single point with band energies (14 atoms, 48 k-points, bands at 3 k-points, spin-polarised): 60 s on 16 vCPUs (AMD EPYC)."]}}